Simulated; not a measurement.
{"material": "amorphous Y₀.₈Ga₀.₂O₀.₉₁N₀.₃₉ on 4H-SiC", "family": "amorphous insulators on GaN and silicon carbide", "design": {"channel": "4H-SiC", "host": "Y", "guest": "Ga", "share": 0.2, "nitrogen": 0.3}, "what": "one periodic stack of amorphous Y₀.₈Ga₀.₂O₀.₉₁N₀.₃₉ and 4H-SiC(0001), with two interfaces", "formula": "Ga9Y36C120H24N21O48Si120", "method": "Quenched from the melt with the learned potential PET-MAD, and partly relaxed in r²SCAN with the channel's inner planes held. The barriers use this stack's line-up, HSE06 edges for the channel, and dielectric-dependent PBE0 edges for the vibrating glass. The channel is two mirrored halves, whose backs are capped with hydrogen and face each other across a gap.", "check_against_measurements": {"summary": "Barriers for holes were compared with 18 photoemission values from three groups, mostly of simple oxides on GaN. A change of insulator within one group's values was 0.63 eV off, against 1.03 eV for predicting no change, but among the metal oxides alone it was hardly better than predicting no change. Barriers for electrons failed the same check (1.6 eV off, no better than no change), and oxynitrides, the interface's own dipole and the other properties are unchecked.", "properties": {"barrier for holes": {"bar": "missed, with an error in a change of 0.63 eV, where 0.5 was allowed and predicting no change gives 1.03", "least_change_taken_as_resolved": "0.65 eV"}}, "failed": {"barrier for electrons": "an error in a change of 1.63 eV, against a bar of 0.50 and 1.60 for predicting no change"}}, "known_limit": "Against 12 measured cases on GaN and SiC, ten of this method's conduction edges were within about 0.8 eV, as often high as low. MgO's was about 3 eV too low, and that of an oxide of Al and Ti 1.5 eV too high. So a change in the barrier for electrons between insulators was no better than predicting none.", "caveats": ["By our own rule, a cell is partly crystallised if its cations' strongest Bragg peak is over half a perfect crystal's. Glassy ones have 0.15 to 0.4 of it, and some lie between.", "The hybrid's gaps of these glasses can miss those of real films by about 2 eV either way. Silica's is 9.9 eV against a measured 8.9 (Afanas'ev and Stesmans, 2000), and MgO's barriers on GaN are 2.3 eV for holes and 0.1 for electrons, against a measured 1.2 and 2.8 (Supardan and colleagues, 2019)."], "quench_ps": 13.8, "partly_crystallised": false, "strongest_bragg_peak_of_the_cations": 0.329, "barriers_ev": {"electrons": 0.171, "holes": 0.497}, "r2scan_gap_at_one_k_point_ev": 0.369, "largest_force_left_ev_angstrom": 0.079, "structure_from_learned_potential": {"lattice_angstrom": [[9.228, 5.328, 0.0], [-9.228, 5.328, 0.0], [0.0, 0.0, 47.492]], "sites_fractional": [["Si", 0.0027, 0.5091, 0.5797], ["Si", 0.1677, 0.8403, 0.5777], ["Si", 0.9936, 0.0011, 0.5768], ["Si", 0.1715, 0.3407, 0.5785], ["Si", 0.3332, 0.6724, 0.579], ["Si", 0.3349, 0.1724, 0.5784], ["Si", 0.5048, 0.5052, 0.5778], ["Si", 0.6639, 0.8416, 0.5783], ["Si", 0.5005, 0.0115, 0.5772], ["Si", 0.6711, 0.3409, 0.5774], ["Si", 0.8359, 0.6733, 0.5742], ["Si", 0.833, 0.1683, 0.5784], ["C", 0.1673, 0.6713, 0.5644], ["C", 0.3336, 0.007, 0.5636], ["C", 0.1661, 0.1702, 0.565], ["C", 0.337, 0.5061, 0.5646], ["C", 0.4982, 0.8399, 0.5646], ["C", 0.5022, 0.3374, 0.5642], ["C", 0.6678, 0.6745, 0.5643], ["C", 0.8302, 0.0032, 0.5634], ["C", 0.67, 0.1737, 0.564], ["C", 0.8364, 0.5051, 0.5638], ["C", 0.0013, 0.839, 0.563], ["C", 0.0015, 0.3388, 0.5656], ["Si", 0.1668, 0.667, 0.5247], ["Si", 0.3334, 0.0011, 0.5243], ["Si", 0.1667, 0.1675, 0.5247], ["Si", 0.3337, 0.5011, 0.5247], ["Si", 0.4993, 0.8343, 0.5247], ["Si", 0.5, 0.3335, 0.5244], ["Si", 0.6668, 0.6682, 0.5242], ["Si", 0.8324, 0.0005, 0.5241], ["Si", 0.6674, 0.1678, 0.5244], ["Si", 0.8343, 0.5007, 0.524], ["Si", 0.0003, 0.8341, 0.5237], ["Si", 0.0004, 0.3346, 0.5251], ["C", 0.1667, 0.5, 0.5109], ["C", 0.3333, 0.8333, 0.5109], ["C", 0.1667, 1.0, 0.5109], ["C", 0.3333, 0.3333, 0.5109], ["C", 0.5, 0.6667, 0.5109], ["C", 0.5, 0.1667, 0.5109], ["C", 0.6667, 0.5, 0.5109], ["C", 0.8333, 0.8333, 0.5109], ["C", 0.6667, 1.0, 0.5109], ["C", 0.8333, 0.3333, 0.5109], ["C", 0.0, 0.6667, 0.5109], ["C", 0.0, 0.1667, 0.5109], ["Si", 0.1667, 0.5, 0.471], ["Si", 0.3333, 0.8333, 0.471], ["Si", 0.1667, 1.0, 0.471], ["Si", 0.3333, 0.3333, 0.471], ["Si", 0.5, 0.6667, 0.471], ["Si", 0.5, 0.1667, 0.471], ["Si", 0.6667, 0.5, 0.471], ["Si", 0.8333, 0.8333, 0.471], ["Si", 0.6667, 1.0, 0.471], ["Si", 0.8333, 0.3333, 0.471], ["Si", 0.0, 0.6667, 0.471], ["Si", 0.0, 0.1667, 0.471], ["C", 0.1667, 0.6667, 0.4577], ["C", 0.3333, 0.0, 0.4577], ["C", 0.1667, 0.1667, 0.4577], ["C", 0.3333, 0.5, 0.4577], ["C", 0.5, 0.8333, 0.4577], ["C", 0.5, 0.3333, 0.4577], ["C", 0.6667, 0.6667, 0.4577], ["C", 0.8333, 0.0, 0.4577], ["C", 0.6667, 0.1667, 0.4577], ["C", 0.8333, 0.5, 0.4577], ["C", 0.0, 0.8333, 0.4577], ["C", 0.0, 0.3333, 0.4577], ["Si", 0.1667, 0.6667, 0.418], ["Si", 0.3333, 0.0, 0.418], ["Si", 0.1667, 0.1667, 0.418], ["Si", 0.3333, 0.5, 0.418], ["Si", 0.5, 0.8333, 0.418], ["Si", 0.5, 0.3333, 0.418], ["Si", 0.6667, 0.6667, 0.418], ["Si", 0.8333, 0.0, 0.418], ["Si", 0.6667, 0.1667, 0.418], ["Si", 0.8333, 0.5, 0.418], ["Si", 0.0, 0.8333, 0.418], ["Si", 0.0, 0.3333, 0.418], ["C", 1.0, 0.5, 0.4048], ["C", 0.1667, 0.8333, 0.4048], ["C", 0.0, 0.0, 0.4048], ["C", 0.1667, 0.3333, 0.4048], ["C", 0.3333, 0.6667, 0.4048], ["C", 0.3333, 0.1667, 0.4048], ["C", 0.5, 0.5, 0.4048], ["C", 0.6667, 0.8333, 0.4048], ["C", 0.5, 1.0, 0.4048], ["C", 0.6667, 0.3333, 0.4048], ["C", 0.8333, 0.6667, 0.4048], ["C", 0.8333, 0.1667, 0.4048], ["Si", 1.0, 0.5, 0.365], ["Si", 0.1667, 0.8333, 0.365], ["Si", 0.0, 0.0, 0.365], ["Si", 0.1667, 0.3333, 0.365], ["Si", 0.3333, 0.6667, 0.365], ["Si", 0.3333, 0.1667, 0.365], ["Si", 0.5, 0.5, 0.365], ["Si", 0.6667, 0.8333, 0.365], ["Si", 0.5, 1.0, 0.365], ["Si", 0.6667, 0.3333, 0.365], ["Si", 0.8333, 0.6667, 0.365], ["Si", 0.8333, 0.1667, 0.365], ["C", 0.1667, 0.6667, 0.3517], ["C", 0.3333, 0.0, 0.3517], ["C", 0.1667, 0.1667, 0.3517], ["C", 0.3333, 0.5, 0.3517], ["C", 0.5, 0.8333, 0.3517], ["C", 0.5, 0.3333, 0.3517], ["C", 0.6667, 0.6667, 0.3517], ["C", 0.8333, 0.0, 0.3517], ["C", 0.6667, 0.1667, 0.3517], ["C", 0.8333, 0.5, 0.3517], ["C", 0.0, 0.8333, 0.3517], ["C", 0.0, 0.3333, 0.3517], ["H", 0.1667, 0.6667, 0.3292], ["H", 0.3333, 0.0, 0.3292], ["H", 0.1667, 0.1667, 0.3292], ["H", 0.3333, 0.5, 0.3292], ["H", 0.5, 0.8333, 0.3292], ["H", 0.5, 0.3333, 0.3292], ["H", 0.6667, 0.6667, 0.3292], ["H", 0.8333, 0.0, 0.3292], ["H", 0.6667, 0.1667, 0.3292], ["H", 0.8333, 0.5, 0.3292], ["H", 0.0, 0.8333, 0.3292], ["H", 0.0, 0.3333, 0.3292], ["Si", 0.9955, 0.4958, 0.9986], ["Si", 0.1611, 0.8342, 0.0032], ["Si", 0.9953, 0.9961, 0.9969], ["Si", 0.168, 0.3379, 0.9999], ["Si", 0.3325, 0.6687, 0.0091], ["Si", 0.3284, 0.1656, 0.9986], ["Si", 0.5033, 0.5005, 0.0005], ["Si", 0.6581, 0.8291, 0.9965], ["Si", 0.4898, 0.9965, 0.0014], ["Si", 0.6629, 0.3312, 0.995], ["Si", 0.8333, 0.6632, 0.9976], ["Si", 0.8296, 0.164, 0.9995], ["C", 0.1626, 0.6652, 0.0133], ["C", 0.3278, 0.0015, 0.0144], ["C", 0.1636, 0.1672, 0.0121], ["C", 0.3346, 0.5019, 0.0141], ["C", 0.4988, 0.835, 0.0146], ["C", 0.4975, 0.3304, 0.0122], ["C", 0.6668, 0.6678, 0.0125], ["C", 0.8278, 0.9959, 0.0119], ["C", 0.6616, 0.1647, 0.012], ["C", 0.8297, 0.4951, 0.0123], ["C", 0.9949, 0.8322, 0.0136], ["C", 0.9985, 0.3321, 0.013], ["Si", 0.1647, 0.6664, 0.0541], ["Si", 0.3322, 0.0011, 0.0536], ["Si", 0.1656, 0.1662, 0.0522], ["Si", 0.3338, 0.4994, 0.0541], ["Si", 0.5018, 0.8347, 0.0541], ["Si", 0.5006, 0.3328, 0.0521], ["Si", 0.6679, 0.6675, 0.0521], ["Si", 0.8325, 0.9987, 0.0519], ["Si", 0.6663, 0.1675, 0.0521], ["Si", 0.8315, 0.4981, 0.0519], ["Si", 0.9988, 0.8335, 0.0529], ["Si", 0.9989, 0.3322, 0.0527], ["C", 0.1667, 0.5, 0.0662], ["C", 0.3333, 0.8333, 0.0662], ["C", 0.1667, 1.0, 0.0662], ["C", 0.3333, 0.3333, 0.0662], ["C", 0.5, 0.6667, 0.0662], ["C", 0.5, 0.1667, 0.0662], ["C", 0.6667, 0.5, 0.0662], ["C", 0.8333, 0.8333, 0.0662], ["C", 0.6667, 1.0, 0.0662], ["C", 0.8333, 0.3333, 0.0662], ["C", 0.0, 0.6667, 0.0662], ["C", 0.0, 0.1667, 0.0662], ["Si", 0.1667, 0.5, 0.106], ["Si", 0.3333, 0.8333, 0.106], ["Si", 0.1667, 1.0, 0.106], ["Si", 0.3333, 0.3333, 0.106], ["Si", 0.5, 0.6667, 0.106], ["Si", 0.5, 0.1667, 0.106], ["Si", 0.6667, 0.5, 0.106], ["Si", 0.8333, 0.8333, 0.106], ["Si", 0.6667, 1.0, 0.106], ["Si", 0.8333, 0.3333, 0.106], ["Si", 0.0, 0.6667, 0.106], ["Si", 0.0, 0.1667, 0.106], ["C", 0.1667, 0.6667, 0.1193], ["C", 0.3333, 0.0, 0.1193], ["C", 0.1667, 0.1667, 0.1193], ["C", 0.3333, 0.5, 0.1193], ["C", 0.5, 0.8333, 0.1193], ["C", 0.5, 0.3333, 0.1193], ["C", 0.6667, 0.6667, 0.1193], ["C", 0.8333, 0.0, 0.1193], ["C", 0.6667, 0.1667, 0.1193], ["C", 0.8333, 0.5, 0.1193], ["C", 0.0, 0.8333, 0.1193], ["C", 0.0, 0.3333, 0.1193], ["Si", 0.1667, 0.6667, 0.1591], ["Si", 0.3333, 0.0, 0.1591], ["Si", 0.1667, 0.1667, 0.1591], ["Si", 0.3333, 0.5, 0.1591], ["Si", 0.5, 0.8333, 0.1591], ["Si", 0.5, 0.3333, 0.1591], ["Si", 0.6667, 0.6667, 0.1591], ["Si", 0.8333, 0.0, 0.1591], ["Si", 0.6667, 0.1667, 0.1591], ["Si", 0.8333, 0.5, 0.1591], ["Si", 0.0, 0.8333, 0.1591], ["Si", 0.0, 0.3333, 0.1591], ["C", 1.0, 0.5, 0.1722], ["C", 0.1667, 0.8333, 0.1722], ["C", 0.0, 0.0, 0.1722], ["C", 0.1667, 0.3333, 0.1722], ["C", 0.3333, 0.6667, 0.1722], ["C", 0.3333, 0.1667, 0.1722], ["C", 0.5, 0.5, 0.1722], ["C", 0.6667, 0.8333, 0.1722], ["C", 0.5, 1.0, 0.1722], ["C", 0.6667, 0.3333, 0.1722], ["C", 0.8333, 0.6667, 0.1722], ["C", 0.8333, 0.1667, 0.1722], ["Si", 1.0, 0.5, 0.2121], ["Si", 0.1667, 0.8333, 0.2121], ["Si", 0.0, 0.0, 0.2121], ["Si", 0.1667, 0.3333, 0.2121], ["Si", 0.3333, 0.6667, 0.2121], ["Si", 0.3333, 0.1667, 0.2121], ["Si", 0.5, 0.5, 0.2121], ["Si", 0.6667, 0.8333, 0.2121], ["Si", 0.5, 1.0, 0.2121], ["Si", 0.6667, 0.3333, 0.2121], ["Si", 0.8333, 0.6667, 0.2121], ["Si", 0.8333, 0.1667, 0.2121], ["C", 0.1667, 0.6667, 0.2253], ["C", 0.3333, 0.0, 0.2253], ["C", 0.1667, 0.1667, 0.2253], ["C", 0.3333, 0.5, 0.2253], ["C", 0.5, 0.8333, 0.2253], ["C", 0.5, 0.3333, 0.2253], ["C", 0.6667, 0.6667, 0.2253], ["C", 0.8333, 0.0, 0.2253], ["C", 0.6667, 0.1667, 0.2253], ["C", 0.8333, 0.5, 0.2253], ["C", 0.0, 0.8333, 0.2253], ["C", 0.0, 0.3333, 0.2253], ["H", 0.1667, 0.6667, 0.2479], ["H", 0.3333, 0.0, 0.2479], ["H", 0.1667, 0.1667, 0.2479], ["H", 0.3333, 0.5, 0.2479], ["H", 0.5, 0.8333, 0.2479], ["H", 0.5, 0.3333, 0.2479], ["H", 0.6667, 0.6667, 0.2479], ["H", 0.8333, 0.0, 0.2479], ["H", 0.6667, 0.1667, 0.2479], ["H", 0.8333, 0.5, 0.2479], ["H", 0.0, 0.8333, 0.2479], ["H", 0.0, 0.3333, 0.2479], ["O", 0.8335, 0.1576, 0.6126], ["N", 0.7918, 0.8913, 0.6998], ["O", 0.919, 0.7952, 0.6566], ["O", 0.1837, 0.3525, 0.6131], ["O", 0.4888, 0.5044, 0.824], ["N", 0.0948, 0.2019, 0.8962], ["Y", 0.8099, 0.9316, 0.6476], ["Y", 0.8519, 0.4985, 0.9369], ["N", 0.1939, 0.3049, 0.7489], ["Y", 0.8231, 0.5522, 0.6391], ["O", 0.6309, 0.9262, 0.7451], ["N", 0.8452, 0.6645, 0.9628], ["Y", 0.6332, 0.0332, 0.9384], ["O", 0.3382, 0.5848, 0.7821], ["N", 0.6222, 0.8184, 0.9613], ["N", 0.9051, 0.2133, 0.7178], ["O", 0.1027, 0.639, 0.8603], ["Y", 0.0219, 0.1863, 0.9415], ["O", 0.3047, 0.6268, 0.7243], ["Y", 0.4724, 0.7186, 0.8205], ["Y", 0.3776, 0.5243, 0.6406], ["O", 0.3735, 0.9206, 0.7245], ["O", 0.5181, 0.5095, 0.6117], ["Ga", 0.9237, 0.8272, 0.6957], ["Y", 0.0103, 0.4121, 0.8496], ["Y", 0.6392, 0.4295, 0.8094], ["O", 0.1227, 0.8713, 0.9021], ["Y", 0.2939, 0.7571, 0.7612], ["N", 0.3298, 0.6759, 0.6155], ["N", 0.8224, 0.0986, 0.8489], ["Ga", 0.2657, 0.9221, 0.6936], ["O", 0.2925, 0.7447, 0.9266], ["O", 0.1141, 0.9466, 0.7123], ["Y", 0.1809, 0.0845, 0.758], ["O", 0.3315, 0.9907, 0.8564], ["O", 0.7452, 0.5207, 0.8488], ["O", 0.8833, 0.6488, 0.7115], ["O", 0.3314, 0.083, 0.6704], ["O", 0.5309, 0.7296, 0.6632], ["Y", 0.3112, 0.8007, 0.8819], ["Y", 0.6789, 0.0809, 0.8095], ["Ga", 0.7746, 0.2344, 0.6922], ["O", 0.1825, 0.4259, 0.6748], ["Y", 0.536, 0.7701, 0.7077], ["O", 0.5066, 0.038, 0.6113], ["Y", 0.9389, 0.7013, 0.869], ["O", 0.755, 0.2216, 0.7735], ["Ga", 0.2704, 0.3674, 0.8866], ["O", 0.4171, 0.1667, 0.7686], ["N", 0.7781, 0.9971, 0.9077], ["O", 0.0113, 0.502, 0.965], ["O", 0.7727, 0.6051, 0.7787], ["O", 0.6835, 0.3571, 0.6118], ["Y", 0.2522, 0.367, 0.8073], ["Y", 0.1791, 0.0569, 0.8754], ["O", 0.8307, 0.1678, 0.965], ["Y", 0.2627, 0.9265, 0.9405], ["Y", 0.5614, 0.1136, 0.7456], ["O", 0.6537, 0.8493, 0.6126], ["Y", 0.9964, 0.3203, 0.6386], ["N", 0.5724, 0.2031, 0.8249], ["Y", 0.1074, 0.5637, 0.6977], ["O", 0.1861, 0.1342, 0.8073], ["N", 0.1643, 0.8471, 0.6129], ["O", 0.4402, 0.8974, 0.7981], ["N", 0.4134, 0.5074, 0.9106], ["Ga", 0.9065, 0.167, 0.8856], ["O", 0.0181, 0.124, 0.66], ["Y", 0.1069, 0.2282, 0.6992], ["O", 0.325, 0.153, 0.9639], ["Y", 0.3445, 0.0353, 0.8098], ["O", 0.1881, 0.3653, 0.966], ["N", 0.6566, 0.3286, 0.9588], ["O", 0.9738, 0.9856, 0.6106], ["Y", 0.1473, 0.0078, 0.6385], ["N", 0.5043, 0.7698, 0.8672], ["O", 0.4556, 0.9707, 0.9682], ["Ga", 0.6846, 0.9295, 0.8712], ["N", 0.4114, 0.2878, 0.8824], ["O", 0.884, 0.3346, 0.8912], ["O", 0.0569, 0.5732, 0.7497], ["O", 0.4883, 0.4976, 0.9666], ["N", 0.5423, 0.5855, 0.7323], ["Y", 0.5248, 0.2137, 0.6436], ["N", 0.999, 0.5183, 0.6165], ["Y", 0.6912, 0.7617, 0.7682], ["Y", 0.5672, 0.5494, 0.8726], ["O", 0.0261, 0.3248, 0.8065], ["O", 0.3383, 0.1762, 0.6132], ["O", 0.6431, 0.0917, 0.6673], ["Y", 0.4674, 0.3372, 0.9361], ["O", 0.2221, 0.4281, 0.852], ["Y", 0.9679, 0.7202, 0.7554], ["N", 0.9234, 0.9499, 0.7622], ["O", 0.7687, 0.6322, 0.9028], ["O", 0.6222, 0.4348, 0.6648], ["O", 0.991, 0.904, 0.8497], ["N", 0.9944, 0.9926, 0.9614], ["Y", 0.9331, 0.0018, 0.8163], ["O", 0.6577, 0.2813, 0.7149], ["N", 0.6932, 0.8586, 0.8089], ["O", 0.8972, 0.4091, 0.6719], ["N", 0.2305, 0.7571, 0.6704], ["Ga", 0.3496, 0.4961, 0.7444], ["Y", 0.5426, 0.1891, 0.8709], ["Y", 0.6533, 0.481, 0.7091], ["O", 0.1722, 0.8701, 0.776], ["Y", 0.3818, 0.6159, 0.9451], ["O", 0.4624, 0.0398, 0.9105], ["Y", 0.8049, 0.8107, 0.936], ["Ga", 0.8333, 0.0127, 0.7319], ["Y", 0.4747, 0.8746, 0.6413], ["Y", 0.9811, 0.3422, 0.7612], ["Ga", 0.1669, 0.6928, 0.6303]]}, "structure_after_r2scan": {"lattice_angstrom": [[9.228, 5.328, 0.0], [-9.228, 5.328, 0.0], [0.0, 0.0, 47.492]], "sites_fractional": [["Si", 0.0051, 0.5029, 0.5797], ["Si", 0.169, 0.8338, 0.5773], ["Si", 0.9938, 0.9987, 0.5769], ["Si", 0.1715, 0.3375, 0.5777], ["Si", 0.336, 0.6703, 0.5786], ["Si", 0.3306, 0.1667, 0.5776], ["Si", 0.5028, 0.4987, 0.5779], ["Si", 0.6656, 0.841, 0.5784], ["Si", 0.5019, 0.0094, 0.5771], ["Si", 0.6715, 0.3382, 0.5771], ["Si", 0.8363, 0.6715, 0.5692], ["Si", 0.8339, 0.1662, 0.5775], ["C", 0.1682, 0.6667, 0.5641], ["C", 0.3333, 0.003, 0.5636], ["C", 0.1648, 0.167, 0.5645], ["C", 0.3382, 0.5036, 0.5643], ["C", 0.5003, 0.8388, 0.5645], ["C", 0.5012, 0.3328, 0.5643], ["C", 0.6672, 0.6708, 0.5648], ["C", 0.8314, 0.0005, 0.5633], ["C", 0.6705, 0.1721, 0.5638], ["C", 0.8378, 0.5038, 0.5641], ["C", 0.0029, 0.8371, 0.5629], ["C", 0.002, 0.3357, 0.5649], ["Si", 0.1673, 0.666, 0.5246], ["Si", 0.3336, 0.0004, 0.5243], ["Si", 0.1661, 0.1668, 0.5245], ["Si", 0.3338, 0.5004, 0.5246], ["Si", 0.4998, 0.8347, 0.5247], ["Si", 0.4993, 0.3321, 0.5245], ["Si", 0.666, 0.6677, 0.5237], ["Si", 0.8326, 0.0003, 0.5241], ["Si", 0.667, 0.1672, 0.5243], ["Si", 0.8346, 0.5, 0.5235], ["Si", 0.0011, 0.8344, 0.5231], ["Si", 0.0009, 0.3341, 0.5249], ["C", 0.1667, 0.5, 0.5109], ["C", 0.3333, 0.8333, 0.5109], ["C", 0.1667, 1.0, 0.5109], ["C", 0.3333, 0.3333, 0.5109], ["C", 0.5, 0.6667, 0.5109], ["C", 0.5, 0.1667, 0.5109], ["C", 0.6667, 0.5, 0.5109], ["C", 0.8333, 0.8333, 0.5109], ["C", 0.6667, 1.0, 0.5109], ["C", 0.8333, 0.3333, 0.5109], ["C", 0.0, 0.6667, 0.5109], ["C", 0.0, 0.1667, 0.5109], ["Si", 0.1667, 0.5, 0.471], ["Si", 0.3333, 0.8333, 0.471], ["Si", 0.1667, 1.0, 0.471], ["Si", 0.3333, 0.3333, 0.471], ["Si", 0.5, 0.6667, 0.471], ["Si", 0.5, 0.1667, 0.471], ["Si", 0.6667, 0.5, 0.471], ["Si", 0.8333, 0.8333, 0.471], ["Si", 0.6667, 1.0, 0.471], ["Si", 0.8333, 0.3333, 0.471], ["Si", 0.0, 0.6667, 0.471], ["Si", 0.0, 0.1667, 0.471], ["C", 0.1667, 0.6667, 0.4577], ["C", 0.3333, 0.0, 0.4577], ["C", 0.1667, 0.1667, 0.4577], ["C", 0.3333, 0.5, 0.4577], ["C", 0.5, 0.8333, 0.4577], ["C", 0.5, 0.3333, 0.4577], ["C", 0.6667, 0.6667, 0.4577], ["C", 0.8333, 0.0, 0.4577], ["C", 0.6667, 0.1667, 0.4577], ["C", 0.8333, 0.5, 0.4577], ["C", 0.0, 0.8333, 0.4577], ["C", 0.0, 0.3333, 0.4577], ["Si", 0.1667, 0.6667, 0.418], ["Si", 0.3333, 0.0, 0.418], ["Si", 0.1667, 0.1667, 0.418], ["Si", 0.3333, 0.5, 0.418], ["Si", 0.5, 0.8333, 0.418], ["Si", 0.5, 0.3333, 0.418], ["Si", 0.6667, 0.6667, 0.418], ["Si", 0.8333, 0.0, 0.418], ["Si", 0.6667, 0.1667, 0.418], ["Si", 0.8333, 0.5, 0.418], ["Si", 0.0, 0.8333, 0.418], ["Si", 0.0, 0.3333, 0.418], ["C", 1.0, 0.5, 0.4048], ["C", 0.1667, 0.8333, 0.4048], ["C", 0.0, 0.0, 0.4048], ["C", 0.1667, 0.3333, 0.4048], ["C", 0.3333, 0.6667, 0.4048], ["C", 0.3333, 0.1667, 0.4048], ["C", 0.5, 0.5, 0.4048], ["C", 0.6667, 0.8333, 0.4048], ["C", 0.5, 1.0, 0.4048], ["C", 0.6667, 0.3333, 0.4048], ["C", 0.8333, 0.6667, 0.4048], ["C", 0.8333, 0.1667, 0.4048], ["Si", 1.0, 0.5, 0.365], ["Si", 0.1667, 0.8333, 0.365], ["Si", 0.0, 0.0, 0.365], ["Si", 0.1667, 0.3333, 0.365], ["Si", 0.3333, 0.6667, 0.365], ["Si", 0.3333, 0.1667, 0.365], ["Si", 0.5, 0.5, 0.365], ["Si", 0.6667, 0.8333, 0.365], ["Si", 0.5, 1.0, 0.365], ["Si", 0.6667, 0.3333, 0.365], ["Si", 0.8333, 0.6667, 0.365], ["Si", 0.8333, 0.1667, 0.365], ["C", 0.1667, 0.6667, 0.3517], ["C", 0.3333, 0.0, 0.3517], ["C", 0.1667, 0.1667, 0.3517], ["C", 0.3333, 0.5, 0.3517], ["C", 0.5, 0.8333, 0.3517], ["C", 0.5, 0.3333, 0.3517], ["C", 0.6667, 0.6667, 0.3517], ["C", 0.8333, 0.0, 0.3517], ["C", 0.6667, 0.1667, 0.3517], ["C", 0.8333, 0.5, 0.3517], ["C", 0.0, 0.8333, 0.3517], ["C", 0.0, 0.3333, 0.3517], ["H", 0.1667, 0.6667, 0.3292], ["H", 0.3333, 0.0, 0.3292], ["H", 0.1667, 0.1667, 0.3292], ["H", 0.3333, 0.5, 0.3292], ["H", 0.5, 0.8333, 0.3292], ["H", 0.5, 0.3333, 0.3292], ["H", 0.6667, 0.6667, 0.3292], ["H", 0.8333, 0.0, 0.3292], ["H", 0.6667, 0.1667, 0.3292], ["H", 0.8333, 0.5, 0.3292], ["H", 0.0, 0.8333, 0.3292], ["H", 0.0, 0.3333, 0.3292], ["Si", 0.9969, 0.4927, 0.9987], ["Si", 0.161, 0.8315, 0.0083], ["Si", 0.9959, 0.9961, 0.9967], ["Si", 0.1677, 0.334, 0.9994], ["Si", 0.3353, 0.6673, 0.0082], ["Si", 0.3287, 0.163, 0.9983], ["Si", 0.5041, 0.4969, 0.0004], ["Si", 0.6603, 0.825, 0.9965], ["Si", 0.494, 0.9947, 0.0011], ["Si", 0.664, 0.3291, 0.9955], ["Si", 0.8353, 0.6607, 0.9981], ["Si", 0.8302, 0.1613, 0.9988], ["C", 0.1641, 0.6635, 0.0133], ["C", 0.3297, 0.9986, 0.0139], ["C", 0.1646, 0.1649, 0.0119], ["C", 0.3345, 0.499, 0.0136], ["C", 0.5008, 0.833, 0.0143], ["C", 0.4976, 0.3273, 0.0123], ["C", 0.6681, 0.6644, 0.0125], ["C", 0.8287, 0.9941, 0.0118], ["C", 0.6633, 0.163, 0.0118], ["C", 0.8318, 0.4936, 0.0124], ["C", 0.9959, 0.8316, 0.0136], ["C", 0.999, 0.3293, 0.0127], ["Si", 0.1652, 0.6655, 0.0546], ["Si", 0.333, 0.0013, 0.054], ["Si", 0.1656, 0.1663, 0.052], ["Si", 0.334, 0.4994, 0.0539], ["Si", 0.5021, 0.8339, 0.054], ["Si", 0.5004, 0.3324, 0.0521], ["Si", 0.6679, 0.6665, 0.0521], ["Si", 0.8325, 0.9986, 0.0517], ["Si", 0.6668, 0.1669, 0.052], ["Si", 0.8314, 0.4972, 0.0519], ["Si", 0.9984, 0.8338, 0.0535], ["Si", 0.9983, 0.3311, 0.0524], ["C", 0.1667, 0.5, 0.0662], ["C", 0.3333, 0.8333, 0.0662], ["C", 0.1667, 1.0, 0.0662], ["C", 0.3333, 0.3333, 0.0662], ["C", 0.5, 0.6667, 0.0662], ["C", 0.5, 0.1667, 0.0662], ["C", 0.6667, 0.5, 0.0662], ["C", 0.8333, 0.8333, 0.0662], ["C", 0.6667, 1.0, 0.0662], ["C", 0.8333, 0.3333, 0.0662], ["C", 0.0, 0.6667, 0.0662], ["C", 0.0, 0.1667, 0.0662], ["Si", 0.1667, 0.5, 0.106], ["Si", 0.3333, 0.8333, 0.106], ["Si", 0.1667, 1.0, 0.106], ["Si", 0.3333, 0.3333, 0.106], ["Si", 0.5, 0.6667, 0.106], ["Si", 0.5, 0.1667, 0.106], ["Si", 0.6667, 0.5, 0.106], ["Si", 0.8333, 0.8333, 0.106], ["Si", 0.6667, 1.0, 0.106], ["Si", 0.8333, 0.3333, 0.106], ["Si", 0.0, 0.6667, 0.106], ["Si", 0.0, 0.1667, 0.106], ["C", 0.1667, 0.6667, 0.1193], ["C", 0.3333, 0.0, 0.1193], ["C", 0.1667, 0.1667, 0.1193], ["C", 0.3333, 0.5, 0.1193], ["C", 0.5, 0.8333, 0.1193], ["C", 0.5, 0.3333, 0.1193], ["C", 0.6667, 0.6667, 0.1193], ["C", 0.8333, 0.0, 0.1193], ["C", 0.6667, 0.1667, 0.1193], ["C", 0.8333, 0.5, 0.1193], ["C", 0.0, 0.8333, 0.1193], ["C", 0.0, 0.3333, 0.1193], ["Si", 0.1667, 0.6667, 0.1591], ["Si", 0.3333, 0.0, 0.1591], ["Si", 0.1667, 0.1667, 0.1591], ["Si", 0.3333, 0.5, 0.1591], ["Si", 0.5, 0.8333, 0.1591], ["Si", 0.5, 0.3333, 0.1591], ["Si", 0.6667, 0.6667, 0.1591], ["Si", 0.8333, 0.0, 0.1591], ["Si", 0.6667, 0.1667, 0.1591], ["Si", 0.8333, 0.5, 0.1591], ["Si", 0.0, 0.8333, 0.1591], ["Si", 0.0, 0.3333, 0.1591], ["C", 1.0, 0.5, 0.1722], ["C", 0.1667, 0.8333, 0.1722], ["C", 0.0, 0.0, 0.1722], ["C", 0.1667, 0.3333, 0.1722], ["C", 0.3333, 0.6667, 0.1722], ["C", 0.3333, 0.1667, 0.1722], ["C", 0.5, 0.5, 0.1722], ["C", 0.6667, 0.8333, 0.1722], ["C", 0.5, 1.0, 0.1722], ["C", 0.6667, 0.3333, 0.1722], ["C", 0.8333, 0.6667, 0.1722], ["C", 0.8333, 0.1667, 0.1722], ["Si", 1.0, 0.5, 0.2121], ["Si", 0.1667, 0.8333, 0.2121], ["Si", 0.0, 0.0, 0.2121], ["Si", 0.1667, 0.3333, 0.2121], ["Si", 0.3333, 0.6667, 0.2121], ["Si", 0.3333, 0.1667, 0.2121], ["Si", 0.5, 0.5, 0.2121], ["Si", 0.6667, 0.8333, 0.2121], ["Si", 0.5, 1.0, 0.2121], ["Si", 0.6667, 0.3333, 0.2121], ["Si", 0.8333, 0.6667, 0.2121], ["Si", 0.8333, 0.1667, 0.2121], ["C", 0.1667, 0.6667, 0.2253], ["C", 0.3333, 0.0, 0.2253], ["C", 0.1667, 0.1667, 0.2253], ["C", 0.3333, 0.5, 0.2253], ["C", 0.5, 0.8333, 0.2253], ["C", 0.5, 0.3333, 0.2253], ["C", 0.6667, 0.6667, 0.2253], ["C", 0.8333, 0.0, 0.2253], ["C", 0.6667, 0.1667, 0.2253], ["C", 0.8333, 0.5, 0.2253], ["C", 0.0, 0.8333, 0.2253], ["C", 0.0, 0.3333, 0.2253], ["H", 0.1667, 0.6667, 0.2479], ["H", 0.3333, 0.0, 0.2479], ["H", 0.1667, 0.1667, 0.2479], ["H", 0.3333, 0.5, 0.2479], ["H", 0.5, 0.8333, 0.2479], ["H", 0.5, 0.3333, 0.2479], ["H", 0.6667, 0.6667, 0.2479], ["H", 0.8333, 0.0, 0.2479], ["H", 0.6667, 0.1667, 0.2479], ["H", 0.8333, 0.5, 0.2479], ["H", 0.0, 0.8333, 0.2479], ["H", 0.0, 0.3333, 0.2479], ["O", 0.834, 0.1564, 0.6114], ["N", 0.7965, 0.8523, 0.7002], ["O", 0.923, 0.7679, 0.6558], ["O", 0.1843, 0.347, 0.6121], ["O", 0.5006, 0.4742, 0.8235], ["N", 0.1082, 0.1762, 0.8959], ["Y", 0.8026, 0.9105, 0.6498], ["Y", 0.8546, 0.4982, 0.9385], ["N", 0.2033, 0.2735, 0.7487], ["Y", 0.8389, 0.5233, 0.6445], ["O", 0.6367, 0.8897, 0.7444], ["N", 0.8581, 0.6667, 0.9634], ["Y", 0.639, 0.009, 0.938], ["O", 0.3633, 0.5598, 0.7805], ["N", 0.6265, 0.8101, 0.961], ["N", 0.9164, 0.1785, 0.7183], ["O", 0.1209, 0.623, 0.8593], ["Y", 0.0237, 0.179, 0.94], ["O", 0.3141, 0.5949, 0.7235], ["Y", 0.4799, 0.6873, 0.8202], ["Y", 0.3747, 0.5183, 0.64], ["O", 0.3777, 0.8867, 0.7236], ["O", 0.5142, 0.4957, 0.6118], ["Ga", 0.933, 0.7971, 0.695], ["Y", 0.0338, 0.3985, 0.848], ["Y", 0.6531, 0.4028, 0.8101], ["O", 0.1336, 0.8517, 0.9012], ["Y", 0.3033, 0.7242, 0.7604], ["N", 0.3363, 0.674, 0.6149], ["N", 0.8415, 0.0628, 0.8466], ["Ga", 0.2724, 0.8937, 0.6927], ["O", 0.3021, 0.7336, 0.9268], ["O", 0.126, 0.9306, 0.7097], ["Y", 0.1893, 0.0523, 0.7576], ["O", 0.3431, 0.9723, 0.8562], ["O", 0.7564, 0.4969, 0.8495], ["O", 0.9001, 0.6183, 0.71], ["O", 0.3508, 0.0464, 0.667], ["O", 0.535, 0.7172, 0.662], ["Y", 0.3245, 0.7828, 0.8812], ["Y", 0.6859, 0.0465, 0.8098], ["Ga", 0.7858, 0.194, 0.6925], ["O", 0.1872, 0.4011, 0.6744], ["Y", 0.546, 0.738, 0.7066], ["O", 0.508, 0.0355, 0.6114], ["Y", 0.951, 0.6735, 0.8703], ["O", 0.7666, 0.1809, 0.7734], ["Ga", 0.2815, 0.344, 0.8863], ["O", 0.4233, 0.1287, 0.7674], ["N", 0.7883, 0.9818, 0.9066], ["O", 0.0197, 0.5026, 0.9652], ["O", 0.7752, 0.563, 0.7763], ["O", 0.6899, 0.3588, 0.6115], ["Y", 0.2656, 0.3385, 0.8063], ["Y", 0.1854, 0.0322, 0.8734], ["O", 0.8305, 0.1611, 0.9641], ["Y", 0.2809, 0.9208, 0.9381], ["Y", 0.57, 0.0744, 0.7456], ["O", 0.6564, 0.8464, 0.6125], ["Y", 0.9991, 0.295, 0.6388], ["N", 0.5833, 0.1748, 0.8247], ["Y", 0.1138, 0.5373, 0.6983], ["O", 0.1922, 0.1023, 0.8069], ["N", 0.1616, 0.8315, 0.6124], ["O", 0.4492, 0.867, 0.7974], ["N", 0.4165, 0.4913, 0.9103], ["Ga", 0.9233, 0.142, 0.8828], ["O", 0.0209, 0.0999, 0.6607], ["Y", 0.1193, 0.2048, 0.6993], ["O", 0.326, 0.1436, 0.9638], ["Y", 0.3546, 0.0055, 0.809], ["O", 0.1877, 0.3572, 0.9652], ["N", 0.6601, 0.3302, 0.9594], ["O", 0.9756, 0.9754, 0.6106], ["Y", 0.14, 0.9812, 0.6391], ["N", 0.5144, 0.7519, 0.8664], ["O", 0.4624, 0.969, 0.9678], ["Ga", 0.6977, 0.9057, 0.8703], ["N", 0.4278, 0.274, 0.8829], ["O", 0.9055, 0.3099, 0.887], ["O", 0.0669, 0.544, 0.7486], ["O", 0.4903, 0.4896, 0.9666], ["N", 0.5502, 0.5481, 0.7303], ["Y", 0.5107, 0.2152, 0.6391], ["N", 0.0024, 0.5025, 0.6165], ["Y", 0.6896, 0.7191, 0.7672], ["Y", 0.5791, 0.5263, 0.8723], ["O", 0.0539, 0.3269, 0.8051], ["O", 0.3246, 0.1645, 0.6126], ["O", 0.6848, 0.0396, 0.6678], ["Y", 0.4723, 0.3274, 0.9364], ["O", 0.2388, 0.4032, 0.8512], ["Y", 0.9755, 0.6904, 0.755], ["N", 0.9299, 0.9061, 0.7614], ["O", 0.7764, 0.6114, 0.9037], ["O", 0.6272, 0.4111, 0.6666], ["O", 0.0007, 0.8675, 0.8491], ["N", 0.9931, 0.9889, 0.9614], ["Y", 0.9368, 0.9546, 0.8149], ["O", 0.6609, 0.2352, 0.7136], ["N", 0.6982, 0.82, 0.808], ["O", 0.8988, 0.3764, 0.6727], ["N", 0.2226, 0.7265, 0.67], ["Ga", 0.3599, 0.4638, 0.7434], ["Y", 0.5529, 0.1686, 0.8706], ["Y", 0.6665, 0.4442, 0.7108], ["O", 0.1797, 0.8362, 0.7756], ["Y", 0.3773, 0.593, 0.9446], ["O", 0.4714, 0.0191, 0.9095], ["Y", 0.8101, 0.8021, 0.9359], ["Ga", 0.8421, 0.9761, 0.732], ["Y", 0.4822, 0.873, 0.6418], ["Y", 0.9913, 0.3129, 0.7607], ["Ga", 0.1699, 0.6795, 0.6297]]}, "definitions": "The barrier for holes is the channel's valence edge less the insulator's, and that for electrons is the insulator's conduction edge less the channel's. By our own rule, the glass's valence edge passes over one filled level for every 20 anions, which in oxides usually puts it 0.2 to 0.7 eV under the highest, and with nitrogen can put it further. Its conduction edge passes over up to as many empty levels that are spread over fewer than ten atoms.", "run_times": ["r²SCAN and HSE06 on the channel's crystal (8 atoms): 8 s on 16 vCPUs (Intel Xeon).", "melt, quench and vibrations of the glass with PET-MAD, 6 runs (106 atoms): 1,852 to 4,318 s each on 4 vCPUs (AMD EPYC).", "r²SCAN relaxation of the glass in the DFT code, 6 runs (106 atoms): 170 to 486 s each on 16 vCPUs (Intel Xeon).", "levels of the glass in the DFT code, once with HSE06 and twice with dielectric-dependent PBE0, 6 runs (106 atoms): 339 to 698 s each on 16 vCPUs (Intel Xeon).", "melt and quench of the insulator on the channel with PET-MAD, 10 runs (282 atoms): 1,241 to 2,093 s each on 16 vCPUs (AMD EPYC).", "r²SCAN relaxation of the stack in the DFT code, 10 runs (378 atoms): 230 to 674 s each on 16 vCPUs (Intel Xeon)."]}